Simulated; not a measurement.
{"formula": "CdP2O6", "space_group": "C2/c", "property": "Bader charges", "method": {"name": "r²SCAN, with Bader's analysis of the density", "program": "our DFT code", "known_error": "In our tests on over 100 crystals, our DFT code's and VASP's mean charges of an element differed by 0.01 e in the median, and by about 0.3 e at most, in perchlorates, where our DFT code's match a calculation with all the electrons."}, "notes": ["Sites are numbered by element in the order of the structure's list, and are given only where an element's atoms differ by 0.05 e or more.", "A Bader charge is not an oxidation state: in a salt it's usually smaller, and in an alloy it also counts how the atoms share the space.", "Our own script averages the atoms' charges, and gives any maximum of the density on a bond between two like atoms of a non-metal or metalloid to those atoms.", "The remaining notes are on the crystal's structure and ground state.", "A real form can lie above another if it is made at high pressure or temperature. DFT can also misrank two forms, as r²SCAN puts rutile above anatase, and hcp Co above bcc.", "The gap in r²SCAN is typically 20 to 30% too narrow, by our tests."], "structure": {"cell": {"a": 12.498, "b": 8.648, "c": 10.473, "beta": 119.87}, "sites": [["Cd", "4c", 0.25, 0.25, 0], ["Cd", "4e", 0, 0.5356, 0.25], ["P", "8f", 0.0074, 0.2304, 0.4778], ["P", "8f", 0.1892, 0, 0.6899], ["O", "8f", 0.0415, 0.2584, 0.9184], ["O", "8f", 0.0489, 0.3633, 0.4257], ["O", "8f", 0.0931, 0.1361, 0.163], ["O", "8f", 0.1175, 0.1077, 0.5483], ["O", "8f", 0.2064, 0.4308, 0.8239], ["O", "8f", 0.219, 0.079, 0.8277]], "relaxed_in": "r²SCAN", "starting_structure": "a measured one from the Crystallography Open Database"}, "values": {"mean_charges_e": {"Cd": 1.49, "P": 3.88, "O": -1.54}, "charges_of_unlike_sites_e": {"O1": -1.51, "O2": -1.51, "O3": -1.6, "O4": -1.61, "O5": -1.51, "O6": -1.52}, "mean_basin_volumes_Å3": {"Cd": 14.1, "P": 2.9, "O": 16.6}}, "ground_state": {"method": "r²SCAN", "program": "our DFT code", "energy_above_hull_meV_per_atom": 7, "magnetic_order": "none"}, "notes_on_the_results": {"notes": ["The basins leave out 3% of the cell, where the density is under 0.001 electrons per bohr³.", "The remaining notes are on the crystal's structure and ground state.", "The crystal lies 7 meV per atom above another structure of this formula, one from the Materials Project in space group Pbca."]}, "run_times": {"this_property": ["Our DFT code, r²SCAN single point with Bader charges (36 atoms, 84 k-points): 29 s on 16 vCPUs (AMD EPYC)."]}}